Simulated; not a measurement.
{"formula": "Sr4OBr6", "space_group": "P6_3mc", "property": "band gap", "method": {"name": "HSE06, without phonons or spin–orbit coupling, but for the values that name the coupling", "program": "dft"}, "values": {"band_gap_eV": 5.73, "gap_type": "indirect, but nearly direct", "valence_top_at": "M", "conduction_bottom_at": "Γ", "least_direct_gap_eV": 5.74, "least_direct_gap_at": "Γ", "band_gap_with_spin_orbit_eV": 5.69}, "structure": {"cell": {"a": 9.835, "c": 7.522}, "sites": [["Sr", "2b", "1/3", "2/3", 0], ["Sr", "6c", 0.2002, 0.7998, 0.4135], ["O", "2b", "1/3", "2/3", 0.3138], ["Br", "6c", 0.1372, 0.8628, 0.027], ["Br", "6c", 0.4665, 0.5335, 0.7096]], "relaxed_in": "r²SCAN+rVV10", "starting_structure": "a calculated one from the Materials Project"}, "ground_state": {"method": "r²SCAN+rVV10", "program": "dft", "energy_above_hull_meV_per_atom": 0, "band_gap_eV": 5.06, "magnetic_order": "none"}, "notes_on_the_results": {"notes": ["The gap with spin–orbit coupling is HSE06's, less the 0.04 eV that the coupling takes from the gap in r²SCAN on this structure.", "In r²SCAN the coupling makes the gap direct."], "on_the_method": {"known_error": "In our tests on crystals other than halides to which it gave 4 to 6 eV, HSE06 missed 14 measured band gaps by 0.4 eV on average, nearly always too narrow, and 28 edges of absorption by as much, either way."}}, "run_times": {"this_property": ["HSE06 single point with band energies (22 atoms, 12 k-points, bands at 5 k-points): 62 s on 16 vCPUs (AMD EPYC).", "r²SCAN single point, 2 runs (22 atoms): 27 s (3×3×3 k-mesh) and 32 s (80 k-points) on 4 vCPUs.", "r²SCAN single point with band energies, 2 runs (22 atoms, 3×3×3 k-mesh): 20 s (bands at 26 k-points) and 24 s (bands at 40 k-points) on 16 vCPUs (AMD EPYC).", "r²SCAN+SOC single point with band energies (22 atoms, 3×3×3 k-mesh, with a search for the band edges over many further k-points): 2.2 min on 16 vCPUs (AMD EPYC).", "Together these used 67 vCPU-minutes.", "Of these, the runs added for a study of the band edges with spin–orbit coupling (methods run: r²SCAN, r²SCAN+SOC) used 50 vCPU-minutes.", "A calculation may also rest on runs that weren't added for it."]}}